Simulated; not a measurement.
{"formula": "Ca4RhO6", "space_group": "R-3c", "property": "dielectric response", "method": {"name": "PBEsol+U (U = 3.5 eV on Rh) perturbation theory, at 0 K, in its magnetic order and averaged over that order's domains", "program": "dft", "known_error": "In our tests of PBEsol on magnetic insulators, nearly all with a U, the electronic permittivity was typically 17% above the measured one (17 crystals, whose mean errors ran from 5 to 40%), and the static one typically 15% off, mostly too high, and at worst by about 43% (19, many measured at room temperature), but no tested crystal had a moment on a 4d or 5d metal."}, "notes": ["HSE06, or a U, can also open a gap in a crystal that is really a metal, and an insulator's response then doesn't apply to it.", "The indices and the reflectance, at normal incidence, hold well below the gap and above the vibrations, and the polarisability is by Clausius and Mossotti's relation. A single permittivity is a mean over directions, and the single index and the reflectance follow from the mean electronic permittivity. The principal indices are listed lowest first, and the birefringence is their spread.", "Tensors have x along a and y in the plane of a and b, and a Born tensor is that of the atom at its site's listed position, with a row for each direction of the field. An element's sites are numbered in the structure's order.", "The listed frequencies are harmonic, at Γ and transverse, with each degenerate set given once. Stability away from Γ wasn't calculated.", "The remaining notes are on the crystal's structure and ground state.", "Without a U, r²SCAN can turn an insulating oxide or halide with moments into a metal.", "r²SCAN can give a metal moments that are too large, or that the real one lacks, and can choose the wrong order."], "caution": "Some of these results are doubtful; see the notes after them.", "structure": {"cell": {"a": 9.282, "c": 11.134}, "sites": [["Ca", "6a", 0, 0, 0.25], ["Ca", "18e", 0.364, 0, 0.25], ["Rh", "6b", 0, 0, 0], ["O", "36f", 0.0315, 0.1911, 0.3961]], "relaxed_in": "r²SCAN", "starting_structure": "a calculated one from the Alexandria database"}, "values": {"static_permittivity": 19.6, "electronic_permittivity": 7.66, "ionic_permittivity": 11.9, "refractive_index": 2.77, "principal_refractive_indices": [2.552, 2.868, 2.868], "birefringence": 0.316, "reflectance_below_the_gap": 0.22, "electronic_polarisability_Å3_per_formula_unit": 22.4, "static_permittivity_tensor": [[21.0, 0, 0], [0, 21.0, 0], [0, 0, 16.7]], "electronic_permittivity_tensor": [[8.23, 0, 0], [0, 8.23, 0], [0, 0, 6.51]], "born_charges_e": [{"site": "Ca1", "mean": 2.29, "tensor": [[1.51, 0, 0], [0, 1.51, 0], [0, 0, 3.84]]}, {"site": "Ca2", "mean": 2.62, "tensor": [[2.52, 0, 0], [0, 2.98, 0.55], [0, 0.4, 2.36]]}, {"site": "Rh", "mean": 3.34, "tensor": [[3.44, -0.11, 0], [0.11, 3.44, 0], [0, 0, 3.15]]}, {"site": "O", "mean": -2.25, "tensor": [[-1.85, 0.46, -0.36], [0.29, -2.55, 0.84], [-0.32, 0.7, -2.35]]}], "infrared_active_frequencies_cm-1": [145, 161, 163, 184, 187, 234, 249, 263, 317, 323, 335, 375, 402, 420, 495, 495, 555], "permittivity_that_each_adds": [1.18, 0.82, 0.36, 0.87, 1.51, 3.26, 0.0, 0.06, 0.11, 0.73, 0.1, 0.01, 1.01, 0.18, 0.93, 0.43, 0.38], "other_optical_frequencies_cm-1": [117, 157, 159, 170, 187, 191, 210, 221, 223, 233, 247, 261, 300, 312, 312, 349, 382, 414, 443, 475, 517, 539, 564, 572, 609], "highest_polar_longitudinal_frequency_cm-1": 598}, "ground_state": {"method": "r²SCAN", "program": "dft", "energy_above_hull_meV_per_atom": 15, "magnetic_order": "ferromagnetic", "kind_of_order_is_decided_in_this_method": false}, "notes_on_the_results": {"notes": ["Those differ slightly, which adds to the error of any difference between the runs, and can by itself fail a check.", "In r²SCAN the gap is under 0.3 eV, so the crystal was relaxed again in PBEsol+U, with a U of 3.5 eV on Rh. These results are for that crystal, and the structure that is given is the one from which it began. The new cell is 1.7% smaller, and its gap on the k-mesh is 0.32 eV.", "The k-mesh may be coarse for the vibrations. It wasn't refined further, since a small error in their forces would change the static permittivity by under 4%.", "The least direct gap is only 0.35 eV in PBEsol+U, whose gaps are usually too narrow, so the electronic permittivity and the figures that grow with it may be too large. In our tests r²SCAN's ε∞ was 7% above measurement in GaAs, but 29% in Cu₂O, whose band edge has d states.", "Of the 11.9 that the ions add to the mean permittivity, 3.26 comes from the vibration at 234 cm⁻¹ (kinetic energy 81% Ca and 18% O), 1.51 from that at 187 cm⁻¹ (63% Ca, 25% Rh and 12% O) and 1.18 from that at 145 cm⁻¹ (45% Rh, 33% Ca and 21% O). The polar vibrations' mean frequency, weighted by what each adds and taken over inverse squares, is 217 cm⁻¹.", "The lowest optical vibration's kinetic energy is 71% Ca and 29% O, and the highest one's 100% O.", "The crystal has no gap in r²SCAN, and a separate run found one of 1.46 eV in HSE06.", "With so narrow a gap the electronic permittivity can be far off.", "The structure's symmetry forbids piezoelectricity.", "A separate calculation in HSE06, on the structure that is given, gave a mean electronic permittivity of 4.54. HSE06 was usually the nearer to measurement in our tests on magnets, so this record's electronic permittivity and indices may be too high by more than its known error says. But with so narrow a gap HSE06's can be far off too.", "The remaining notes are on the crystal's structure and ground state.", "The magnetic order is undecided, since the lowest states are too close to rank with confidence.", "A distortion to a lower symmetry strains the crystal by up to 0.9% and shifts atoms by up to 0.03 Å, which is averaged out in the structure that is given.", "The ground state leaves out spin–orbit coupling, which is strong on Rh, and can change or remove the moments, and with them the order and any gap."]}, "run_times": {"this_property": ["PBEsol+U single point, 4 runs (44 atoms, 16 k-points, spin-polarised): 62 s to 2.2 min each on 4 vCPUs (Intel Xeon), summing to 6.4 min.", "PBEsol+U single point, 3 runs (spin-polarised): from 20 s (22 atoms, 128 k-points) to 85 s (44 atoms, 72 k-points) on 16 vCPUs (Intel Xeon), summing to 2.4 min.", "PBEsol+U search for the lowest filling of the orbitals (44 atoms, 6 k-points, spin-polarised, light settings): 8.6 min on 4 vCPUs (Intel Xeon).", "PBEsol+U single point (44 atoms, 16 k-points, spin-polarised): 3.4 min on 4 vCPUs (Intel Xeon).", "PBEsol+U relaxation (44 atoms, 40 k-points, spin-polarised, 7 steps): 2.1 min on 16 vCPUs (Intel Xeon).", "PBEsol+U single point with band energies, 2 runs (22 atoms, 128 k-points, spin-polarised): 12 s (bands at 30 k-points) and 23 s (bands at 130 k-points) on 16 vCPUs.", "PBEsol+U DFPT Γ-point phonons, permittivity and Born charges with their ground state (22 atoms, 128 k-points, further k-points of its own for the field's response, spin-polarised): 4.6 min on 16 vCPUs (Intel Xeon).", "Together these used 3.8 vCPU-hours."]}}